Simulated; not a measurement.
{"property": "XPS core-level shifts at a defect", "host": "zinc-blende GaAs", "formula": "GaAs", "space_group": "F-43m", "defect": "Mg on a site of Ga next to a vacancy of As", "symbol": "Mg_Ga–v_As(-2)", "charge": -2, "series": ["Core-level shifts of Mg in zinc-blende GaAs", "Core-level shifts of the host's atoms around a guest on a site of Ga next to a vacancy of As in zinc-blende GaAs"], "method": "Every value is calculated by DFT, and not measured, in the plane-wave PAW program VASP 6.6.1. The cell has 216 sites, on a lattice from r²SCAN in our DFT code, with one mean-value k-point, a cutoff of 410 eV, a finer grid for the density than usual and the PAW files As_GW, Ga_GW and Mg_GW. The Ga that gets a hole has Ga_d_GW instead, whose d shell is in the valence, both with the hole and without, but not in the relaxation or the table of atoms. The start is the lowest state of this charge in an earlier search of many sites, shapes and spins, in r²SCAN and HSE06. Its relaxation is in the meta-GGA r²SCAN, as a closed shell. That state's bonds, charges and core levels are used to choose at most three atoms, within 5.5 Å of the defect. On that structure, r²SCAN, the screened hybrid HSE06 and the GGA PBEsol give each one's binding energy as the difference of two total energies (ΔSCF), without and with a whole core hole. Its electron leaves the cell, the valence electrons relax, and the atoms and the other core electrons are held. The hole has no spin, and there is no spin–orbit coupling. Such an energy holds a constant of the PAW file, so only its shift is given, from a reference in the same supercell. Our own code aligns each cell with the perfect one by its far atoms' core levels, and takes out the potential of a charged defect's images, as Kumagai and Oba's point charges (Phys. Rev. B 89, 195205) in the crystal's calculated static permittivity. Bader charges are from critic2, with the smooth valence density summed in the whole density's basins, so they can differ from all-electron ones. The warm-ups start from neutral atoms' density, which in a charged cell draws a harmless warning from VASP's mixer (BRMIX).", "definitions": "A positive shift is to a higher binding energy. It's that between two peaks of one sample, with one Fermi level, in the limit of few defects. A defect that moves the Fermi level also moves all the peaks together, which isn't counted. A charged defect's own potential is counted, with no screening by free carriers or by a nearby defect of the other sign. The initial-state part is from the Kohn–Sham core level in the ground state, and the screening part is the rest, which is negative where the electrons screen the hole better than at the reference. The final state is the one that an SCF with a closed shell reached, and there are no satellites, widths or intensities. Few atoms lie beside a dilute defect, so a shift doesn't show that its peak could be seen. A small v is a vacancy.", "lab_check": "This method missed its lab check, whose mark was a mean miss of 25%. On 36 shifts of a host's atom with one or two known bonds changed, r²SCAN's mean miss was 0.63 eV, or 56% of the measured shifts' mean size (59% in HSE06 and 52% in PBEsol). Of the 34 that were measured at 0.3 eV or more, it gave 33 the right sign and 1 almost no shift, but it gave the smaller shift of Si–H in silicon the wrong sign. All are lines of O, C, Si, Ge or As, so no metal's line was checked, and none was measured at a lone defect in a bulk crystal. They are of the same bond at a surface, at an interface or in a film, where its strain, screening and charge differ. Our shift was too large in 13 of the 14 where our defect was charged (mostly O–H), and too small in 15 of the 22 where it was neutral. On 6 shifts between two forms of a guest, mostly in heavily doped or implanted samples, r²SCAN's mean miss was 2.55 eV (89%), with every sign right. Most of that miss is from two shifts in SiO₂ between forms of opposite charge, which it made about 2.5 times too large.", "known_error": "In our tests in r²SCAN, a cell about twice as large moved 35 shifts at 16 charged defects by a mean 0.02 eV (1.5% of their mean size) and at most 0.08, and 12 shifts at 6 neutral ones by a mean 0.04 eV (6%) and at most 0.15, at a deep defect in silicon. A cutoff of 600 eV with harder PAW files for the light elements moved 20 shifts by a mean 0.01 eV (0.7%). Like atoms' core levels in the perfect cells differ by up to 0.04 eV, and mostly by under 0.01, so a shift of under 0.1 eV means little. Searching 61 defects again, with three times the random moves, found a lower state at 7 of their 183 stable charges (4%).", "notes": ["With one k-point, atoms that should be alike beside a deep defect in silicon can differ in their places and shifts, and the most shifted of them is the one given. This host's narrow gap probably gives it the same error.", "In our test on one pair of gas molecules, the frozen core of this PAW file for Mg made the Mg 2p shift 13% larger than all-electron ΔSCF's in PySCF.", "This PAW file for As freezes the shallow 3d shell that holds the hole, which can put its shifts off, above all beside O or F. "], "lines": [{"line": "Mg 2p", "atom": "Mg1", "which": "the defect's own Mg", "neighbours_in_r²SCAN": "3 As at 2.61 to 2.72 Å and 2 Ga at 2.89 to 3.30 Å", "Bader_charge_in_r²SCAN_e": 1.52, "against": "the line of Mg_Ga(-1) in the same crystal", "note": "With the hole the far atoms feel only part of the charge that they do of a hole in the perfect crystal (66% in PBEsol). So some charge may have fallen towards that hole, or another final state may lie close by, and this shift is less sure.", "shift_eV": {"r²SCAN": 0.54, "HSE06": 0.57, "PBEsol": 0.51}, "agreement_between_methods": "The three methods agree on the sign. They span 0.06 eV, or 11% of their mean size.", "parts_in_r²SCAN_eV": {"initial_state": 0.72, "screening": -0.18}, "alignment_and_images_included_in_r²SCAN_eV": -0.21, "reference_sites_in_r²SCAN": [{"neighbours": "4 As at 2.54 Å", "Bader_charge_e": 1.53}]}, {"line": "As 3d", "atom": "As5", "which": "the As whose bonds the defect changes most, or one of several such, which is on or near a site of its own, 2.6 Å from the nearest part of the defect", "neighbours_in_r²SCAN": "3 Ga at 2.42 to 2.43 Å and 1 Mg at 2.61 Å", "Bader_charge_in_r²SCAN_e": -0.91, "against": "the line of As in the perfect crystal", "shift_eV": {"r²SCAN": -0.89, "HSE06": -0.9, "PBEsol": -0.83}, "agreement_between_methods": "The three methods agree on the sign. They span 0.07 eV, or 8% of their mean size.", "parts_in_r²SCAN_eV": {"initial_state": -0.93, "screening": 0.04}, "alignment_and_images_included_in_r²SCAN_eV": -0.38, "reference_sites_in_r²SCAN": [{"neighbours": "4 Ga at 2.45 Å", "Bader_charge_e": -0.67}]}, {"line": "Ga 2p", "atom": "Ga3", "which": "the Ga whose bonds the defect changes most, or one of several such, which is on or near a site of its own, 2.0 Å from the nearest part of the defect", "neighbours_in_r²SCAN": "3 As at 2.51 to 2.63 Å and 1 Mg at 2.89 Å", "Bader_charge_in_r²SCAN_e": 0.09, "against": "the line of Ga in the perfect crystal", "shift_eV": {"r²SCAN": -1.14, "HSE06": -1.15, "PBEsol": -1.03}, "agreement_between_methods": "The three methods agree on the sign. They span 0.12 eV, or 11% of their mean size.", "parts_in_r²SCAN_eV": {"initial_state": -1.09, "screening": -0.05}, "alignment_and_images_included_in_r²SCAN_eV": -0.38, "reference_sites_in_r²SCAN": [{"neighbours": "4 As at 2.45 Å", "Bader_charge_e": 0.67}]}], "structure_in_r²SCAN": {"shape": "One Mg lies 0.65 Å from a 4-fold site of Ga, with 3 As at 2.61 to 2.72 Å and 2 Ga at 2.89 to 3.30 Å. A 4-fold site of As is empty, 1.85 Å from the Mg. Of the host's other atoms, these have drawn together: Ga–Ga from 4.01 to 2.81 Å.", "largest_force_eV_per_Å": 0.03, "triplet_above_the_closed_shell_at_this_structure_and_k_point_eV": 0.62, "references": {"Mg_Ga(-1)": "One Mg lies on a 4-fold site of Ga, with 4 As at 2.54 Å."}, "primitive_cell_Å": ["2.8340 -2.8341 0.0000", "-2.8340 0.0000 -2.8340", "2.8340 2.8341 0.0000"], "supercell_matrix": [[3, 6, 3], [3, 0, 3], [3, 0, -3]], "nearest_image_Å": 17}, "run_times": ["r²SCAN relaxation in VASP, with core levels and a triplet's single point, 2 runs (215 to 216 atoms): 1,041 to 1,566 s each on 16 vCPUs (AMD EPYC, Intel Xeon).", "r²SCAN relaxation of the perfect cell in VASP, with core levels (216 atoms): 655 s on 16 vCPUs (AMD EPYC).", "r²SCAN single point in VASP, and its Bader charges in critic2, 3 runs (215 to 216 atoms): 976 to 1,046 s each on 16 vCPUs (AMD EPYC, Intel Xeon).", "r²SCAN single points without a core hole and with each, in VASP, from a semilocal warm-up, 5 runs (215 to 216 atoms): 730 to 1,416 s each on 16 vCPUs (AMD EPYC, Intel Xeon).", "HSE06 single point without a core hole, in VASP, from a semilocal warm-up, 5 runs (215 to 216 atoms): 1,531 to 2,547 s each on 16 vCPUs (AMD EPYC, Intel Xeon).", "HSE06 single point with a core hole, in VASP, from a semilocal warm-up, 6 runs (215 to 216 atoms): 1,587 to 2,703 s each on 16 vCPUs (AMD EPYC, Intel Xeon).", "PBEsol single points without a core hole and with each, in VASP, from a semilocal warm-up, 5 runs (215 to 216 atoms): 464 to 739 s each on 16 vCPUs (AMD EPYC).", "PBEsol single point without a core hole, in VASP, from a semilocal warm-up (216 atoms): 140 s on 16 vCPUs (Intel Xeon)."]}